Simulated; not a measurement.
{"formula": "In2NpCl6", "space_group": "P4_2/mnm", "property": "band gap", "method": {"name": "HSE06, without phonons or spin–orbit coupling", "program": "dft", "known_error": "We have no test on such magnets, and in our tests on four magnetic dioxides of actinides HSE06 missed the measured gap by 0.3 eV on average."}, "notes": ["Whether the gap is direct is judged in the zone of the magnetic cell, which is twice as large as the crystal's primitive cell and folds its bands.", "Spin–orbit coupling, which is left out, splits a partly filled f shell, and may change this gap markedly.", "The remaining notes are on the crystal's structure and ground state.", "A partly filled 5f shell has several states in r²SCAN, and a calculation can end in one that is up to 0.1 eV per atom above the lowest, with another gap and another ranking of the magnetic orders.", "The ground state's moments on neptunium are the spins alone, without the orbital moments that spin–orbit coupling brings. The real moments on neptunium, and their order, may be quite different, or they may vanish.", "r²SCAN puts the filled 5f levels of neptunium too high and the empty ones too low, so the real gap may be much wider than r²SCAN's, as it was by 1.5 to 2 eV in our tests of three dioxides.", "r²SCAN+rVV10 can choose the wrong magnetic order, or give one to a crystal that really has none."], "caution": "The crystal's structure or ground state is in some doubt; see the notes after the results.", "structure": {"cell": {"a": 6.826, "c": 13.416}, "sites": [["In", "4e", 0, 0, 0.3337], ["Np", "2a", 0, 0, 0], ["Cl", "4f", 0.2705, 0.2705, 0], ["Cl", "8j", 0.316, 0.316, 0.3565]], "relaxed_in": "r²SCAN+rVV10", "starting_structure": "a calculated one from the Open Quantum Materials Database"}, "values": {"band_gap_eV": 1.81, "gap_type": "direct", "least_direct_gap_eV": 1.81, "band_gap_with_spin_orbit_eV": null}, "ground_state": {"method": "r²SCAN+rVV10", "program": "dft", "energy_above_hull_meV_per_atom": 150, "band_gap_eV": 0.88, "band_gap_with_spin_orbit_eV": 0.87, "magnetic_order": "antiferromagnetic", "kind_of_order_is_decided_in_this_method": false}, "notes_on_the_results": {"notes": ["HSE06 with spin–orbit coupling isn't set up here for magnets. The change that the coupling makes in r²SCAN+rVV10 would leave a gap of 1.81 eV, but what it does to this partly filled shell there needn't hold in HSE06.", "The remaining notes are on the crystal's structure and ground state.", "The magnetic order is undecided, since the lowest states are too close to rank with confidence.", "The gap depends on the order: in r²SCAN+rVV10 and on the same k-points, another state, with a net moment of 3.0 μB per formula unit, has a gap that is 0.17 eV narrower."]}, "run_times": {"this_property": ["HSE06 single point with band energies, 2 runs (36 atoms, 4 k-points, bands at 4 k-points, spin-polarised): 22 to 30 min each on 32 vCPUs (Intel Xeon).", "PBEsol+U single point, 2 runs (36 atoms, 4 k-points, spin-polarised): 62 s to 3.5 min each on 4 vCPUs (Intel Xeon).", "PBEsol+U search for the lowest filling of the orbitals (36 atoms, 4 k-points, spin-polarised, light settings): 11 min on 16 vCPUs (Intel Xeon).", "Together these used 30 vCPU-hours."]}}